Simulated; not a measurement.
{"formula": "BaTe4O9", "space_group": "C2/c", "property": "point defect", "of": {"defect": "interstitial Ba"}, "method": {"name": "r²SCAN supercell at one k-point, searched from several starting structures in PBEsol, relaxed in VASP, given its energies by single points in our DFT code, corrected for its size, and set against HSE06's band edges", "program": "VASP 6.6.1 for the supercells' structures, with our DFT code for their energies, our DFT code for the band edges and the permittivity, and pydefect 0.10.1 for the correction", "known_error": "This sort of defect wasn't checked systematically, but donors' levels deeper than 0.1 eV were 0.4 eV from measured ones on average, and anion vacancies' 0.6 eV; formation energies were 0.5 eV off for Schottky and Frenkel pairs, nearly all in halides, and a like calculation of neutral oxygen vacancies was 0.8 eV off. All those tests but the oxygen vacancies' had VASP's energies for the supercells, and not our DFT code's. The cells weren't relaxed again in our DFT code, which would usually change the energies only slightly. A capture's relaxation and emission peak are more sensitive to that."}, "notes": ["Charges from +2 to 0 were calculated, in a supercell of 112 atoms whose images lie 9.1 Å apart. There, at one mean-value k-point, away from Γ, VASP relaxed seven defect structures with PBEsol, and then, with r²SCAN, the best at each charge that the defect held. A relaxation stops, often at its first step in the second functional, once it is predicted to gain under 4 meV more in the first or 8 meV in the second, and that gain is counted. One that runs out of steps may have up to 50 meV left. The size correction (after Kumagai and Oba) uses a static permittivity of 10 to 32 by axis.", "Only its likeliest places were calculated, so a lower one may have been missed. Only the nearest neighbours are listed, so longer bonds may be left out. HSE06 often makes so wide a gap too narrow, by a few tenths of an eV or, in the widest, by over 2 eV, so levels may lie further from one edge or both than is given, and one just inside the true gap may be missed. The edges' error also passes into the formation energies of charged states, and of those with a shallow or localised carrier.", "The remaining notes are on the crystal's structure and ground state.", "The gap in r²SCAN is typically 20 to 30% too narrow, by our tests."], "caution": "Some of these results are doubtful; see the notes after them.", "structure": {"cell": {"a": 19.693, "b": 4.55, "c": 23.294, "beta": 113.13}, "sites": [["Ba", "8f", 0.2089, 0.2174, 0.1596], ["Te", "8f", 0.0398, 0.323, 0.6528], ["Te", "8f", 0.0831, 0.348, 0.5086], ["Te", "8f", 0.1129, 0.1727, 0.2813], ["Te", "8f", 0.197, 0.0159, 0.4498], ["O", "8f", 0.0064, 0.4975, 0.0566], ["O", "8f", 0.0602, 0.2833, 0.1822], ["O", "8f", 0.0906, 0.2145, 0.746], ["O", "8f", 0.1128, 0.2611, 0.4349], ["O", "8f", 0.1261, 0.2633, 0.6412], ["O", "8f", 0.1361, 0.311, 0.0321], ["O", "8f", 0.1672, 0.0651, 0.8607], ["O", "8f", 0.203, 0.2355, 0.2763], ["O", "8f", 0.2383, 0.1782, 0.551]], "relaxed_in": "r²SCAN", "starting_structure": "a measured one from the Crystallography Open Database"}, "values": {"host_band_gap_eV": 4.3, "stable_charges": [2, 1, 0], "further_charges_may_be_stable": true, "transition_levels": [{"charges": "+2/+1", "above_valence_band_eV": 2.55, "below_conduction_band_eV": 1.75, "kind": "electron localised at the defect"}, {"charges": "+1/0", "above_valence_band_eV": null, "below_conduction_band_eV": null}], "formation_energy_with_fermi_level_at_valence_band_top_eV": {"+2": -0.19, "+1": 2.36, "0": 5.69}, "formation_energy_with_fermi_level_in_mid_gap_eV": 4.11, "growth_for_these_energies": {"favours_the_defect": "most", "chemical_potentials_from_elements_at_0_K_eV": {"Ba": -6.05}, "in_equilibrium_with": ["elemental Te", "solid BaTe₃O₇ from the Materials Project"]}, "opposite_growth": {"chemical_potentials_from_elements_at_0_K_eV": {"Ba": -6.58}, "in_equilibrium_with": ["O₂ gas at 1000 K and 1 bar", "solid TeO₂ from the Materials Project"], "adds_to_formation_energy_eV": 0.52}, "unpaired_electrons": {"+2": 0, "+1": 1, "0": 0}, "capture_of_a_carrier": {"charge_before": 1, "captures": "hole", "zero_phonon_line_eV": 2.55, "relaxation_energy_eV": 1.43, "mean_phonon_energy_meV": 47, "huang_rhys_factor": 30.8, "classical_barrier_to_nonradiative_capture_eV": 0.22, "emission_peak_if_radiative_eV": 1.12, "emission_width_at_300_K_eV": 0.72}}, "ground_state": {"method": "r²SCAN", "program": "our DFT code", "energy_above_hull_meV_per_atom": 0, "magnetic_order": "none"}, "notes_on_the_results": {"notes": ["Aligned by the mean electrostatic potential, HSE06's valence-band top lies 0.51 eV below r²SCAN's, and its conduction-band bottom 0.27 eV above r²SCAN's, whose gap is 3.52 eV with the supercell's settings. These values leave out spin–orbit coupling, which narrows the ground state's gap by 0.07 eV. Unless it is said below, a deep level stays put while those edges move, so its depth changes by that edge's shift.", "The formation energies and levels are from single points in our DFT code with r²SCAN, at the same k-point, on the structures that VASP relaxed: the perfect cell's and the defect's at charges of +2, +1 and 0, and also as the trapped electron distorts it. The elements' energies are our DFT code's too, as the chemical potentials are. The structures, the spins, the orbitals that decide which states count and the relaxation that follows a capture are VASP's. So are r²SCAN's own gap and band edges above, and the energy by which the perfect crystal traps a carrier, which therefore compares only roughly with the energies here.", "At the level (+2/+1) the electron is localised on a single Te (one with 4 O neighbours). Its energy is taken from the orbital that it fills, in the distorted cell with that orbital empty, since r²SCAN would spread it out, and moves with the conduction-band bottom from r²SCAN to HSE06. The level (+1/0) isn't settled, since if the localised electron comes out too deep, it comes out too near the conduction band. The crossing (+2/0) doesn't depend on that, and lies 2.94 eV above the valence-band top.", "At a charge of +2, it has 6 O at 2.56 to 3.01 Å, and 2 Te atoms have moved 0.8 Å away from it. At a charge of 0, it has 7 O at 2.60 to 3.10 Å and 1 Te at 3.13 Å, and one Te atom has moved 1.2 Å away from it. At a charge of +1 the defect has the localised electron. 52% of its orbital is on one Te, with 26% in all on two O nearby. The Te's 4 bonds to O, of 1.83 to 2.23 Å, lengthen by between 0.01 and 0.43 Å. The Te moves 0.27 Å relative to those neighbours.", "From its element at 0 K, whatever else that would form, it costs 6.05 eV less.", "At a charge of +1 the defect can capture a hole from the valence-band top, which frees 2.55 eV. The atoms then move, by 5.5 amu^½ Å in mass-weighted distance, and give 1.43 eV to phonons, so the emission peaks at 1.12 eV. Of that relaxation, 0.16 eV is the correction for the cell's size, mostly for the ions' polarisation beyond it. The motion and its forces are only those within the cell. By the forces that set off that motion, the phonons' mean energy is 47 meV, and so the Huang–Rhys factor is 31. That makes the band 0.61 eV wide at half its height in the cold, and 0.72 eV at 300 K. The two states' parabolas cross 0.22 eV up, which is the classical barrier to capture without light. Any error in HSE06's gap passes into these energies. Stiff modes rule the phonons' mean energy, so the Huang–Rhys factor is a lower bound. The hole is taken from its band's edge, though by this method it first traps itself in this crystal, by 0.46 eV, which would lower the zero-phonon line by as much. In our tests in GaN, this method's emission peaks were 0.15 to 0.9 eV too low.", "No run was made at a negative charge, since the search stops where PBEsol shows no level of the defect's own for more electrons, so such a state isn't ruled out.", "By this method an electron also traps itself in the perfect crystal, by 1.04 eV, so no more than the rest of its depth binds it to the defect.", "These numbers aren't settled, and are only for information. Counted from the valence-band top, the runs put the level (+1/0) at 3.33 eV.", "O₂ is taken as no richer than at 1000 K and 1 bar, and all else is at 0 K. With the Fermi level less than 0.10 eV above the valence-band top its energy is below zero, so it would form until it had pushed the Fermi level back."]}, "run_times": {"this_property": ["Our DFT code, HSE06 single point with band energies (56 atoms, 12 k-points, bands at 3 k-points): 13 min on 32 vCPUs (AMD EPYC).", "Our DFT code, r²SCAN single point with band energies (56 atoms, 40 k-points, bands at 4 k-points): 27 s on 16 vCPUs (AMD EPYC).", "Our DFT code, r²SCAN DFPT Γ-point phonons, permittivity and Born charges with their ground state (56 atoms, 12 k-points, further k-points of its own for the field's response): 5.2 min on 16 vCPUs (AMD EPYC).", "pydefect, finite-size charge corrections, 16 runs: 2 to 13 s each on 4 vCPUs (Intel Xeon), summing to 69 s.", "Our DFT code, r²SCAN single point, 5 runs (1 k-point): from 1.9 min (112 atoms) to 3.9 min (113 atoms) on 4 vCPUs (Intel Xeon), summing to 13 min.", "Our DFT code, r²SCAN single point with band energies (56 atoms, 40 k-points, bands at 12 k-points): 4.2 min on 4 vCPUs (Intel Xeon).", "Its runs, timed or not, include those on the perfect crystal, and any on an element, but not those behind its hull of competing phases."]}}